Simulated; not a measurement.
{"formula": "YZr2P3", "space_group": "Immm", "property": "Bader charges", "method": {"name": "r²SCAN, with Bader's analysis of the density", "program": "our DFT code", "known_error": "In our tests on over 100 crystals, our DFT code's and VASP's mean charges of an element differed by 0.01 e in the median, and by about 0.3 e at most, in perchlorates, where our DFT code's match a calculation with all the electrons."}, "notes": ["Sites are numbered by element in the order of the structure's list, and are given only where an element's atoms differ by 0.05 e or more.", "A Bader charge is not an oxidation state: in a salt it's usually smaller, and in an alloy it also counts how the atoms share the space.", "Our own script averages the atoms' charges, and gives any maximum of the density on a bond between two like atoms of a non-metal or metalloid to those atoms.", "Electrons between the atoms, as in an electride, count as an atom's unless the density has a maximum there."], "structure": {"cell": {"a": 3.82, "b": 5.409, "c": 11.467}, "sites": [["Y", "2a", 0, 0, 0], ["Zr", "4i", 0, 0, 0.3375], ["P", "2d", 0.5, 0, 0.5], ["P", "4j", 0.5, 0, 0.1745]], "relaxed_in": "r²SCAN", "starting_structure": "a calculated one from the Alexandria database"}, "values": {"mean_charges_e": {"Y": 1.75, "Zr": 1.79, "P": -1.78}, "charges_of_unlike_sites_e": {"P1": -1.82, "P2": -1.76}, "mean_basin_volumes_Å3": {"Y": 14.1, "Zr": 14.0, "P": 25.5}}, "ground_state": {"method": "r²SCAN", "program": "our DFT code", "energy_above_hull_meV_per_atom": 44, "magnetic_order": "none"}, "run_times": {"this_property": ["Our DFT code, r²SCAN single point with Bader charges (6 atoms, 960 k-points): 18 s on 4 vCPUs (AMD EPYC)."]}}